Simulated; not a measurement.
{"formula": "YScIn", "space_group": "P6_3/mmc", "property": "optical response and colour of a metal", "method": {"name": "r²SCAN", "program": "dft", "known_error": "In our tests on 21 metals, its reflectance near 633 nm missed the measured one by 4 percentage points in the median, but by 19 to 28 in copper, TiN and AuAl₂, and in an earlier test by 38 in VN."}, "notes": ["The spectrum is that of independent particles, without local fields or spin–orbit coupling. The free electrons' damping isn't calculated, but taken as 0.1 eV. The transitions between bands are smeared by 0.1 eV, and their lifetimes, which would smooth peaks and dips, are left out.", "A reflectance is a flat surface's at normal incidence, and the colour is that of its mirror reflection in daylight. They and ε are means over polarisations. The film is free-standing and has that mean ε, and the sunlight is AM1.5G. The sphere is far smaller than the wavelength, and a value for a range is a mean over photon energy. The dip is the lowest clear local minimum from 390 to 750 nm, and its place is only rough.", "These are the figures of the magnetic order that is given, and can change much with that order. The plasma energy and colour can be far off if the moments are false.", "The lowest plasmon is taken as the first energy at which ε₁ rises through zero with an ε₂ under 2, or under 5 if that zero is sharp. The strongest peak of energy loss can lie far higher. Over 8 eV ε₁ often grazes zero, so the plasmon can be many eV wide, and another zero could have counted. Its energy hasn't been tested against measurement."], "caution": "The crystal's structure or ground state is in some doubt; see the notes after the results.", "structure": {"cell": {"a": 5.158, "c": 6.71}, "sites": [["Y", "2a", 0, 0, 0], ["Sc", "2c", "1/3", "2/3", 0.25], ["In", "2d", "1/3", "2/3", 0.75]], "relaxed_in": "r²SCAN", "starting_structure": "a calculated one from the Alexandria database"}, "values": {"unscreened_plasma_energy_of_free_electrons_eV": 2.78, "least_unscreened_plasma_energy_over_polarisations_eV": 2.56, "polarisation_of_plasmon_and_onset": "along c", "lowest_plasmon_eV": 12.74, "interband_onset_eV": null, "reflectance_percent": {"450 nm": 42, "550 nm": 47, "633 nm": 51, "650 nm": 52}, "permittivity_at_633_nm": {"ε1": -0.95, "ε2": 16}, "dip_in_reflectance": {"wavelength_nm": 460, "reflectance_percent": 42}, "interband_ε2": {"0.5 eV": 20, "0.75 eV": 20, "1 eV": 26, "1.25 eV": 29, "1.5 eV": 25, "2 eV": 15, "3 eV": 12, "5 eV": 9.3}, "plasmonic_quality_−ε1/ε2_at_633_nm": 0.06, "colour_CIELAB": {"L*": 74, "a*": 3, "b*": 4, "C*": 5}, "sunlight_absorbed_by_an_opaque_piece_percent": 49, "daylight_through_a_10_nm_film_percent": 33, "width_of_hyperbolic_range_eV": 0.0, "absorption_of_a_small_sphere_in_water_um2_per_um3": {"400 to 700 nm": 19, "700 to 1350 nm": 5.2}, "mean_interband_ε2_from_800_to_2500_nm": 24}, "ground_state": {"method": "r²SCAN", "program": "dft", "energy_above_hull_meV_per_atom": 18, "magnetic_order": "ferromagnetic"}, "notes_on_the_results": {"notes": ["The free electrons' plasma energy is 2.78 eV (2.6 across c and 3.2 along c). The plasmon is given for light polarised along c, where the crystal conducts best. That polarisation's ε₁ first rises through zero at 0.63 eV, but with an ε₂ of 23 that is too damped to count as a plasmon. The lowest zero that is sharp, or has little loss, is the plasmon at 12.74 eV.", "Up to 8 eV, the mean ε₂ of the transitions between bands has local peaks of 30 at 1.2 eV and 9.5 at 5.1 eV. For light polarised along c, the ε₂ of the transitions between bands is already over 1 at 0.3 eV, the lowest energy that is looked at, so no onset is given. A clear window, in which it stays under 1 just above the plasmon, is looked for only where the plasmon lies under 5 eV.", "At 633 nm, by axis, ε is −1.5 + 16i across c and 0.16 + 15i along c. Depending on the polarisation, it reflects 52% across c and 49% along c, a contrast of 3 points.", "The absorption of a small sphere of it in water has no strong, clear peak between 0.5 and 5 eV, but rises to 48 μm² per μm³ by 5 eV. The sphere's plasmon needs ε₁ near −3.5 and a small ε₂.", "From 3.53 eV to 4.17 eV, ε₁ is negative for one polarisation and positive for another, and that is the widest of several such stretches. But to count as hyperbolic it has to be larger in size than ε₂ in both, and no such range is 0.05 eV wide. Within that stretch it comes nearest at 3.87 eV, where ε is 1.5 + 8.4i across c and −1.5 + 8.5i along c.", "The remaining notes are on the crystal's structure and ground state.", "DFT often gives a metal weak moments that the real one lacks, so this one's may not be real."]}, "run_times": {"this_property": ["r²SCAN single point with independent-particle optics (6 atoms, 800 k-points, 102 bands, k·p interpolation between the k-points, spin-polarised): 1.9 min on 4 vCPUs (AMD EPYC)."]}}